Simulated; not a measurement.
{"material": "AlN with Ga on 16.7% of the cation sites and Y on 16.7% of the cation sites, stress-free", "series": ["AlN with 8 X on cation sites and 8 Y on cation sites, in a cell of 48 formula units, stress-free: the element X changes", "AlN with n Ga on cation sites and n Y on cation sites, in a cell of 48 formula units, stress-free: the number n changes", "AlN with 8 Ga on cation sites and 8 X on cation sites, in a cell of 48 formula units, stress-free: the element X changes"], "method": "Plane-wave PAW DFT in our DFT code, with static nuclei, in a neutral periodic cell of 48 formula units, Al32Ga8Y8N48. Structures were searched with the learned potential PET-MAD, which also proposed the steps, and relaxed on r²SCAN+rVV10's forces at the k-point (¼, ¼, ¼). Values in r²SCAN, PBEsol and LDA are each relaxed again in that functional, on its own lattice, and HSE06's are single points on the r²SCAN+rVV10 structures. Energies, gaps and charges are taken on four k-points that include Γ, after a search for lower electronic states, which also tries spin in the main method, and in the others if the gap is narrow. A gap is between the last filled and the first empty level there, a defect's included. The smooth cutoff is centred at 570 eV, or 510 eV in HSE06. The cell's size and c/a are free, and it keeps its hexagonal or cubic shape. The cations are in one fixed quasi-random arrangement. Coordinations are Hoppe's effective ones, with their weighted bond lengths. The layered structure is the wurtzite's own cell, relaxed with each column's mean buckling held at zero, so it needn't be a minimum. Rock salt and zinc blende have a quasi-random arrangement of their own. Two cells' levels are lined up by the mean electrostatic potential at their N atoms. There is no vibrational, surface or interface energy.", "known_errors": ["The checks against measurements give mean differences, for r²SCAN+rVV10 unless another method is named. Our marks were set beforehand. A value's is in brackets, and changes between compositions or stresses have to be within 50% of their size, with 80% going the right way.", "The lattice constant a, against AlScN and GaScN films: 0.8% off on 13 values (mark 1%); the changes are 31% off; 9 of 9 go the right way. This met our marks.", "The ratio c/a, against AlScN, AlBN, GaScN and ZnMgO films: 0.9% off on 20 values (mark 1.5%); the changes are 33% off; 12 of 12 go the right way. This met our marks.", "The HSE06 gap, against AlScN, AlBN, AlYN and ZnMgO films: 12% off on 13 values (mark 10%); the changes are 39% off; 7 of 8 go the right way. This missed our marks.", "The dopant's share past which rock salt is lower than wurtzite, against where it first appears in films: 33% off on 4 values (mark 25%). This missed our marks. It's 49% against 35 to 40% in AlScN, 37% against 58% in ZnMgO, and 19% against 30% in AlCrN.", "Other dopants weren't checked, nor the effects of vacancies or strain.", "VASP's r²SCAN+rVV10 differs by 1% on 7 energies (of 339 meV per formula unit on average).", "In undoped crystals, on 33 energies (of 350 meV per formula unit on average), the differences from the RPA are 3% for r²SCAN+rVV10, 5% for r²SCAN, 9% for PBEsol, 6% for LDA and 4% for HSE06.", "A doped cell's stress-free phases are searched twice, the second time harder. So a lower form may remain.", "Another quasi-random arrangement of the dopants changed 36 energies between phases by 5% on average, and 27 meV per formula unit at most."], "energy_over_the_wurtzite_phase_meV_per_formula_unit": {"layered hexagonal (held flat)": {"r²SCAN+rVV10": 261.8, "r²SCAN": 270.2, "PBEsol": 220.0, "LDA": 223.5, "HSE06": 257.0, "methods_agree_on_the_sign": "yes"}, "rock salt": {"r²SCAN+rVV10": 394.4, "r²SCAN": 437.7, "PBEsol": 305.6, "LDA": 301.7, "HSE06": 402.3, "methods_agree_on_the_sign": "yes"}, "zinc blende": {"r²SCAN+rVV10": 52.0, "r²SCAN": 52.1, "PBEsol": 49.5, "LDA": 49.9, "HSE06": 57.4, "methods_agree_on_the_sign": "yes"}}, "lowest_of_these": {"r²SCAN+rVV10": "wurtzite", "r²SCAN": "wurtzite", "PBEsol": "wurtzite", "LDA": "wurtzite", "HSE06": "wurtzite"}, "changes": {"from": "AlN, stress-free", "the layered hexagonal (held flat) phase's energy over the wurtzite phase's, in meV per formula unit": {"r²SCAN+rVV10": 44.4, "r²SCAN": 42.8, "PBEsol": 35.3, "LDA": 42.3, "HSE06": 41.1, "methods_agree_on_the_sign": "yes"}, "the rock salt phase's energy over the wurtzite phase's, in meV per formula unit": {"r²SCAN+rVV10": 93.5, "r²SCAN": 95.5, "PBEsol": 96.9, "LDA": 107.7, "HSE06": 111.9, "methods_agree_on_the_sign": "yes"}, "the zinc blende phase's energy over the wurtzite phase's, in meV per formula unit": {"r²SCAN+rVV10": 4.1, "r²SCAN": 3.8, "PBEsol": 5.0, "LDA": 4.8, "HSE06": 5.1, "methods_agree_on_the_sign": "yes"}, "the wurtzite phase's gap, in eV": {"r²SCAN+rVV10": -1.55, "r²SCAN": -1.54, "PBEsol": -1.34, "LDA": -1.47, "HSE06": -1.49, "methods_agree_on_the_sign": "yes"}, "the wurtzite phase's last filled and first empty levels, in eV": {"HSE06": [0.46, -1.03]}}, "phases": {"wurtzite": {"search": "PET-MAD relaxed 51 starts, of which 51 kept this phase, and r²SCAN+rVV10 refined 2.", "r²SCAN+rVV10": {"a_A": 3.235, "c_A": 5.113, "c_over_a": 1.58, "mean_u": 0.3856, "least_and_most_buckling_of_a_column_A": [0.21, 0.7], "volume_per_cation_site_A3": 23.17, "by_element": {"Al": {"coordination": 4.0, "bond_A": 1.908, "bader_charge_e": 2.49}, "Ga": {"coordination": 4.0, "bond_A": 1.963, "bader_charge_e": 1.62}, "Y": {"coordination": 4.0, "bond_A": 2.205, "bader_charge_e": 1.97}, "N": {"coordination": 3.7, "bond_A": 1.935, "bader_charge_e": -2.26}}}, "r²SCAN": {"a_A": 3.24, "c_A": 5.122}, "PBEsol": {"a_A": 3.241, "c_A": 5.113}, "LDA": {"a_A": 3.215, "c_A": 5.071}, "gap_eV": {"r²SCAN+rVV10": 3.34, "r²SCAN": 3.36, "PBEsol": 2.77, "LDA": 2.95, "HSE06": 4.14}}, "layered hexagonal (held flat)": {"r²SCAN+rVV10": {"a_A": 3.408, "c_A": 4.427, "c_over_a": 1.299, "mean_u": 0.5, "least_and_most_buckling_of_a_column_A": [0.0, 0.0], "volume_per_cation_site_A3": 22.27, "by_element": {"Al": {"coordination": 4.2, "bond_A": 1.956, "bader_charge_e": 2.51}, "Ga": {"coordination": 4.1, "bond_A": 2.0, "bader_charge_e": 1.66}, "Y": {"coordination": 4.8, "bond_A": 2.218, "bader_charge_e": 1.96}, "N": {"coordination": 4.1, "bond_A": 1.987, "bader_charge_e": -2.27}}}, "r²SCAN": {"a_A": 3.412, "c_A": 4.44}, "PBEsol": {"a_A": 3.418, "c_A": 4.412}, "LDA": {"a_A": 3.392, "c_A": 4.37}, "gap_eV": {"r²SCAN+rVV10": 2.53, "r²SCAN": 2.54, "PBEsol": 2.03, "LDA": 2.2, "HSE06": 3.25}, "last_filled_and_first_empty_levels'_shifts_from_the_wurtzite_phase_eV": {"HSE06": [0.91, 0.03]}}, "rock salt": {"search": "PET-MAD relaxed 51 starts, of which 51 kept this phase, and r²SCAN+rVV10 refined 2.", "r²SCAN+rVV10": {"a_A": 4.251, "volume_per_cation_site_A3": 19.21, "by_element": {"Al": {"coordination": 5.6, "bond_A": 2.059, "bader_charge_e": 2.52}, "Y": {"coordination": 5.9, "bond_A": 2.273, "bader_charge_e": 1.99}, "Ga": {"coordination": 5.3, "bond_A": 2.095, "bader_charge_e": 1.69}, "N": {"coordination": 5.4, "bond_A": 2.089, "bader_charge_e": -2.29}}}, "r²SCAN": {"a_A": 4.259}, "PBEsol": {"a_A": 4.254}, "LDA": {"a_A": 4.219}, "gap_eV": {"r²SCAN+rVV10": 3.02, "r²SCAN": 3.05, "PBEsol": 2.5, "LDA": 2.47, "HSE06": 3.73}, "last_filled_and_first_empty_levels'_shifts_from_the_wurtzite_phase_eV": {"HSE06": [0.54, 0.13]}}, "zinc blende": {"search": "PET-MAD relaxed 51 starts, of which 51 kept this phase, and r²SCAN+rVV10 refined 2.", "r²SCAN+rVV10": {"a_A": 4.527, "volume_per_cation_site_A3": 23.2, "by_element": {"Al": {"coordination": 4.0, "bond_A": 1.907, "bader_charge_e": 2.48}, "Y": {"coordination": 4.0, "bond_A": 2.208, "bader_charge_e": 1.96}, "Ga": {"coordination": 4.0, "bond_A": 1.967, "bader_charge_e": 1.59}, "N": {"coordination": 3.7, "bond_A": 1.934, "bader_charge_e": -2.25}}}, "r²SCAN": {"a_A": 4.535}, "PBEsol": {"a_A": 4.533}, "LDA": {"a_A": 4.496}, "gap_eV": {"r²SCAN+rVV10": 3.29, "r²SCAN": 3.33, "PBEsol": 2.76, "LDA": 2.79, "HSE06": 4.02}, "last_filled_and_first_empty_levels'_shifts_from_the_wurtzite_phase_eV": {"HSE06": [-0.11, -0.22]}}}, "r²SCAN+rVV10_structure_of_the_wurtzite_phase": {"cell_A": [[9.706, 0.0, 0.0], [0.0, 11.208, 0.0], [0.0, 0.0, 10.225]], "fractional_positions": {"Al": "0.9958 0.0128 0.9989; 0.1674 0.2421 0.9992; 0.9978 0.1614 0.2489; 0.9946 0.0098 0.5013; 0.1568 0.2456 0.4985; 0.9990 0.1673 0.7505; 0.1713 0.4091 0.7514; 0.9990 0.6731 0.2615; 0.1640 0.9355 0.2559; 0.9915 0.4939 0.5142; 0.9915 0.6695 0.7470; 0.1640 0.9280 0.7525; 0.3337 0.1684 0.2566; 0.5088 0.3992 0.2521; 0.5123 0.2453 0.4981; 0.3385 0.4894 0.9989; 0.5020 0.7565 0.9926; 0.5002 0.9265 0.2514; 0.5064 0.7554 0.5114; 0.5009 0.9193 0.7485; 0.8308 0.2384 0.9941; 0.6720 0.1559 0.2571; 0.6720 0.9961 0.4998; 0.8322 0.2462 0.5082; 0.6732 0.1578 0.7445; 0.8239 0.4086 0.7460; 0.6590 0.5027 0.9907; 0.8420 0.9205 0.2501; 0.6722 0.5005 0.5130; 0.8288 0.7500 0.5083; 0.6675 0.6703 0.7507; 0.8343 0.9189 0.7489", "Ga": "0.1651 0.4069 0.2493; 0.3333 0.0030 0.0021; 0.3386 0.0110 0.5004; 0.3303 0.1655 0.7462; 0.5013 0.4194 0.7492; 0.3338 0.6667 0.7634; 0.6697 0.9939 0.0017; 0.8267 0.7579 0.9970", "Y": "0.9971 0.4899 0.9794; 0.1480 0.7633 0.9988; 0.1652 0.7629 0.4939; 0.5088 0.2499 0.9946; 0.3346 0.6631 0.2279; 0.3383 0.4886 0.4914; 0.8382 0.4110 0.2558; 0.6672 0.6729 0.2485", "N": "0.0001 0.0044 0.1868; 0.1628 0.2393 0.1893; 0.9913 0.1690 0.4383; 0.1377 0.4045 0.4405; 0.9973 0.0037 0.6890; 0.1608 0.2488 0.6852; 0.9996 0.1736 0.9376; 0.1917 0.3978 0.9342; 0.0227 0.5193 0.1924; 0.1496 0.7716 0.2301; 0.9758 0.6530 0.4471; 0.1629 0.9531 0.4381; 0.0002 0.4962 0.7066; 0.1620 0.7567 0.7211; 0.9727 0.6710 0.9238; 0.1588 0.9459 0.9340; 0.3338 0.0065 0.1975; 0.5070 0.2352 0.2129; 0.3349 0.1809 0.4444; 0.5345 0.4033 0.4364; 0.3345 0.9967 0.6908; 0.5073 0.2463 0.6911; 0.3197 0.1612 0.9353; 0.5001 0.4351 0.9324; 0.3424 0.4643 0.1902; 0.5016 0.7796 0.1720; 0.3579 0.6758 0.4419; 0.5067 0.9186 0.4412; 0.3271 0.5005 0.7043; 0.5013 0.7539 0.6996; 0.3425 0.6584 0.9630; 0.4981 0.9176 0.9338; 0.6714 0.9964 0.1973; 0.8323 0.2270 0.1817; 0.6744 0.1590 0.4460; 0.8305 0.4122 0.4734; 0.6679 0.9952 0.6866; 0.8339 0.2443 0.6922; 0.6869 0.1488 0.9263; 0.8018 0.3975 0.9344; 0.6493 0.4891 0.1740; 0.8552 0.7630 0.1865; 0.6662 0.6674 0.4673; 0.8385 0.9142 0.4411; 0.6691 0.5051 0.6967; 0.8314 0.7551 0.6924; 0.6623 0.6701 0.9412; 0.8400 0.9219 0.9363"}}, "run_times": ["one phase's search with PET-MAD, and its r²SCAN+rVV10 relaxations in our DFT code, 6 runs (96 atoms): 130 to 254 s each on 8 vCPUs (AMD EPYC 9755, Intel Xeon).", "one route's r²SCAN+rVV10 relaxations and elastic bands in our DFT code, with starts and steps from PET-MAD (96 atoms): 655 s on 8 vCPUs (AMD EPYC 9755).", "r²SCAN+rVV10 single points in our DFT code, with a search for lower electronic states and Bader charges (96 atoms): 750 s on 8 vCPUs (AMD EPYC 9755).", "the phases, bands and saddle relaxed again in r²SCAN, in our DFT code, with steps from PET-MAD (96 atoms): 472 s on 8 vCPUs (AMD EPYC 9755).", "r²SCAN single points in our DFT code, with a search for lower electronic states (96 atoms): 288 s on 8 vCPUs (AMD EPYC 9755).", "the phases, bands and saddle relaxed again in PBEsol, in our DFT code, with steps from PET-MAD (96 atoms): 500 s on 8 vCPUs (AMD EPYC 9755).", "PBEsol single points in our DFT code, with a search for lower electronic states (96 atoms): 90 s on 8 vCPUs (AMD EPYC 9755).", "the phases, bands and saddle relaxed again in LDA, in our DFT code, with steps from PET-MAD (96 atoms): 468 s on 8 vCPUs (AMD EPYC 9755).", "LDA single points in our DFT code, with a search for lower electronic states (96 atoms): 70 s on 8 vCPUs (AMD EPYC 9755).", "HSE06 single points in our DFT code, with a search for lower electronic states (96 atoms): 35 s on one H100."]}